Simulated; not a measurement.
{"formula": "BaZr(BO3)2", "space_group": "R-3", "property": "point defect", "of": {"defect": "interstitial H"}, "method": {"name": "r²SCAN supercell at one k-point, searched from several starting structures in PBEsol, corrected for its size, and set against HSE06's band edges", "program": "VASP 6.6.1, with our DFT code for the band edges and the permittivity, and pydefect 0.10.1 for the correction", "known_error": "Hydrogen's levels were 0.07 eV from measured ones on average in eight semiconductors, though in wide gaps it came out deep where a shallow state is also seen; formation energies were 0.5 eV off for Schottky and Frenkel pairs, nearly all in halides, and a like calculation of neutral oxygen vacancies was 0.8 eV off."}, "notes": ["Charges from +1 to −1 were calculated, in a supercell of 60 atoms whose images lie 9.7 Å apart. There, at one mean-value k-point, away from Γ, VASP relaxed ten defect structures with PBEsol, and then, with r²SCAN, the best at each charge that the defect held. A relaxation stops, often at its first step in the second functional, once it is predicted to gain under 4 meV more in the first or 8 meV in the second, and that gain is counted. One that runs out of steps may have up to 50 meV left. The size correction (after Kumagai and Oba) uses a static permittivity of 13.1 to 14.2 by axis.", "Only its likeliest places were calculated, so a lower one may have been missed. Only the nearest neighbours are listed, so longer bonds may be left out. HSE06 often makes so wide a gap too narrow, by a few tenths of an eV or, in the widest, by over 2 eV, so levels may lie further from one edge or both than is given, and one just inside the true gap may be missed. The edges' error also passes into the formation energies of charged states, and of those with a shallow or localised carrier.", "The remaining notes are on the crystal's structure and ground state.", "The gap in r²SCAN is typically 20 to 30% too narrow, by our tests."], "caution": "Some of these results are doubtful; see the notes after them.", "values": {"host_band_gap_eV": 6.05, "stable_charges": [1, -1], "transition_levels": [{"charges": "+1/-1", "above_valence_band_eV": 3.58, "below_conduction_band_eV": 2.48}], "formation_energy_with_fermi_level_at_valence_band_top_eV": {"+1": -1.81, "-1": 5.34}, "formation_energy_with_fermi_level_in_mid_gap_eV": 1.21, "growth_for_these_energies": {"favours_the_defect": "most", "chemical_potentials_from_elements_at_0_K_eV": {"H": -0.71}, "in_equilibrium_with": ["H₂ gas at 1000 K and 1 bar"]}}, "structure": {"cell": {"a": 5.182, "c": 16.957}, "sites": [["Ba", "3a", 0, 0, 0], ["Zr", "3b", 0, 0, 0.5], ["B", "6c", 0, 0, 0.2384], ["O", "18f", 0.0345, 0.4619, 0.9066]], "relaxed_in": "r²SCAN", "starting_structure": "a calculated one from the Alexandria database"}, "ground_state": {"method": "r²SCAN", "program": "our DFT code", "energy_above_hull_meV_per_atom": 0, "magnetic_order": "none"}, "notes_on_the_results": {"notes": ["Aligned by the mean electrostatic potential, HSE06's valence-band top lies 0.81 eV below r²SCAN's, and its conduction-band bottom 0.36 eV above r²SCAN's, whose gap is 4.88 eV with the supercell's settings. Unless it is said below, a deep level stays put while those edges move, so its depth changes by that edge's shift.", "The level (+1/−1) takes more than one electron at once (negative U), and there the charge 0 lies 1.52 eV higher.", "At a charge of +1, it has 1 O at 1.06 Å. At a charge of −1, it has 1 B at 1.24 Å.", "With the Fermi level at the valence-band top, the formation energy is 3.29 eV at a charge of 0. By these runs that charge is never stable.", "H₂ is taken as no richer than at 1000 K and 1 bar, and all else is at 0 K. Steam and hydrogen's other gaseous compounds are counted only as solids at 0 K, so in a crystal that hydrogen reduces easily the true formation energy is higher. With the Fermi level less than 1.81 eV above the valence-band top, or less than 0.71 eV below the conduction-band bottom, its energy is below zero, so it would form until it had pushed the Fermi level back.", "Another form of this crystal is 1 meV per atom lower, so this one may be unstable to a distortion that this supercell can't hold."]}, "run_times": {"this_property": ["Our DFT code, r²SCAN single point (10 atoms, 81 k-points): 5 s on 4 vCPUs (Intel Xeon).", "Our DFT code, HSE06 single point with band energies (10 atoms, 50 k-points, bands at 1 k-point): 13 s on 16 vCPUs (Intel Xeon).", "Our DFT code, r²SCAN single point with band energies (10 atoms, 196 k-points, bands at 4 k-points): 8 s on 4 vCPUs (Intel Xeon).", "Our DFT code, r²SCAN DFPT Γ-point phonons, permittivity and Born charges with their ground state (10 atoms, 81 k-points, further k-points of its own for the field's response): 11 s on 16 vCPUs (AMD EPYC).", "pydefect, finite-size charge corrections, 10 runs: 1 to 3 s each on 4 vCPUs (AMD EPYC), summing to 26 s.", "Its runs, timed or not, include those on the perfect crystal, and any on an element, but not those behind its hull of competing phases."]}}